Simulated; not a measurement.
{"formula": "Zr2Rh5GaB2", "space_group": "P4/mbm", "property": "Bader charges", "method": {"name": "r²SCAN, with Bader's analysis of the density", "program": "our DFT code", "known_error": "In our tests on over 100 crystals, our DFT code's and VASP's mean charges of an element differed by 0.01 e in the median, and by about 0.3 e at most, in perchlorates, where our DFT code's match a calculation with all the electrons."}, "notes": ["Sites are numbered by element in the order of the structure's list, and are given only where an element's atoms differ by 0.05 e or more.", "A Bader charge is not an oxidation state: in a salt it's usually smaller, and in an alloy it also counts how the atoms share the space.", "Our own script averages the atoms' charges, and gives any maximum of the density on a bond between two like atoms of a non-metal or metalloid to those atoms.", "Electrons between the atoms, as in an electride, count as an atom's unless the density has a maximum there."], "values": {"mean_charges_e": {"Zr": 1.76, "Rh": -0.7, "Ga": 0.39, "B": -0.22}, "charges_of_unlike_sites_e": {"Rh1": -0.61, "Rh2": -0.72}, "mean_basin_volumes_Å3": {"Zr": 12.4, "Rh": 16.3, "Ga": 12.5, "B": 7.8}}, "structure": {"cell": {"a": 9.179, "c": 3.192}, "sites": [["Zr", "4g", 0.1754, 0.6754, 0], ["Rh", "2c", 0, 0.5, 0.5], ["Rh", "8j", 0.0705, 0.2171, 0.5], ["Ga", "2a", 0, 0, 0], ["B", "4g", 0.3768, 0.8768, 0]], "relaxed_in": "r²SCAN", "starting_structure": "a calculated one from the Alexandria database"}, "ground_state": {"method": "r²SCAN", "program": "our DFT code", "energy_above_hull_meV_per_atom": 15, "magnetic_order": "none"}, "run_times": {"this_property": ["Our DFT code, r²SCAN single point with Bader charges (20 atoms, 324 k-points): 62 s on 16 vCPUs (Intel Xeon)."]}}